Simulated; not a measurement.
{"formula": "La2Cu2O2TeSe", "space_group": "P4mm", "property": "piezoelectric response", "method": {"name": "r²SCAN, from the Berry phases and stresses of strained cells, the Born charges and the vibrations at Γ, at 0 K", "program": "dft", "known_error": "In our tests of r²SCAN on three crystals like wurtzite, d₃₃ was 2 to 20% from the measured one, and a soft crystal's coefficients, or those whose electrons' and atoms' parts largely cancel, can be much further off."}, "notes": ["The coefficients are the independent ones of one domain, in Voigt's notation, with x along a and y in the plane of a and b. e is for a held strain, and d for a free crystal. Both change sign in the inverted crystal.", "The values leave out spin–orbit coupling.", "The remaining notes are on the crystal's structure and ground state.", "r²SCAN binds monovalent Cu in oxides too weakly against divalent Cu and the metal, by about 0.1 eV for each Cu atom in our test against measurement. So it makes Cu₂O unstable against CuO and Cu, though the real one is stable.", "r²SCAN puts Cu's and Ag's filled d levels too high, so such a compound's gap is typically 0.6 to 1.1 eV too narrow, and can close.", "With spin–orbit coupling a gap in r²SCAN is usually too narrow, so it needn't be nearer the real one than the gap without."], "values": {"largest_longitudinal_e_C_per_m2": null, "largest_longitudinal_d_pC_per_N": null, "largest_shear_d_pC_per_N": null, "size_of_hydrostatic_d_pC_per_N": null, "largest_longitudinal_g_mV_m_per_N": null, "largest_thickness_coupling_k2_percent": null, "largest_shear_thickness_coupling_k2_percent": null, "largest_clamped_film_e31f_C_per_m2": null, "largest_harvesting_figure_GPa": null, "e_C_per_m2": null, "d_pC_per_N": null}, "structure": {"cell": {"a": 4.117, "c": 9.111}, "sites": [["La", "1a", 0, 0, 0], ["La", "1b", 0.5, 0.5, 0.2658], ["Cu", "2c", 0.5, 0, 0.6597], ["O", "2c", 0.5, 0, 0.134], ["Te", "1a", 0, 0, 0.4768], ["Se", "1b", 0.5, 0.5, 0.8172]], "relaxed_in": "r²SCAN", "starting_structure": "a calculated one from the Open Quantum Materials Database"}, "ground_state": {"method": "r²SCAN", "program": "dft", "energy_above_hull_meV_per_atom": 9, "magnetic_order": "none"}, "notes_on_the_results": {"notes": ["No reliable coefficients were found. With the atoms free, the lowest eigenvalue of the elastic constants, which counts a shear's constant twice, is −25.4 GPa. That rests on the vibration at 29 cm⁻¹, a small error in which would change it greatly, so the calculation can't tell whether the crystal is mechanically stable. The lowest eigenvalue belongs to the strain ε₄, with x along a and y in the plane of a and b. What the strained cells gave in r²SCAN follows. Those numbers are for a cell that is held in this shape, and don't count as results. Elastic constants, with the atoms free and no field: C₁₁ = 161, C₁₂ = 43.4, C₁₃ = 53.9, C₃₃ = 92.6, C₄₄ = −12.7 and C₆₆ = 40.0 GPa. Piezoelectric stress coefficients, with x along a and y in the plane of a and b: e₁₅ = −0.12, e₃₁ = −0.02 and e₃₃ = 0.12 C/m²."]}, "run_times": {"this_property": ["r²SCAN DFPT Γ-point phonons, permittivity and Born charges with their ground state (8 atoms, 100 k-points, 324-point k-mesh for the density and further k-points of its own for the field's response): 38 s on 16 vCPUs (AMD EPYC).", "r²SCAN single point with Berry-phase polarisation, 5 runs (8 atoms, 256 k-points): 17 to 31 s each on 4 vCPUs (AMD EPYC), summing to 2.1 min.", "Together these used 19 vCPU-minutes."]}}